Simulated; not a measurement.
{"formula": "SnBiAsS", "space_group": "Pmm2", "property": "plasma frequency and Fermi velocity", "method": {"name": "r²SCAN+rVV10", "program": "The DFT code and BoltzTraP2 26.3.1", "known_error": "In our tests on 28 metals, its plasma frequencies missed the measured ones by 13% in the median and were mostly too high, most of all in the magnets Fe and FeSn, at 1.7 and 2.6 times the measured."}, "notes": ["BoltzTraP2 interpolated the bands from 16544 irreducible k-points. The sums over the Fermi surface are at 300 K, without spin–orbit coupling. The plasma frequency is Drude's, unscreened. All electrons are taken to have one mean free path λ, which isn't calculated. Correlations that make electrons heavier are left out."], "values": {"plasma_frequency_eV": 1.93, "rms_fermi_velocity_1e5_m_per_s": 7.85, "resistivity_times_mean_free_path_1e-16_ohm_m2": 112, "lowest_plasma_frequency_eV": 0.95, "highest_plasma_frequency_eV": 3.03, "resistivity_times_mean_free_path_along_best_axis_1e-16_ohm_m2": 51.5, "resistivity_times_mean_free_path_along_worst_axis_1e-16_ohm_m2": 333}, "structure": {"cell": {"a": 4.09, "b": 5.862, "c": 4.353}, "sites": [["Sn", "1a", 0, 0, 0], ["Bi", "1d", 0.5, 0.5, 0.4945], ["As", "1b", 0, 0.5, 0.0665], ["S", "1c", 0.5, 0, 0.5892]], "relaxed_in": "r²SCAN+rVV10", "starting_structure": "a calculated one from the Alexandria database"}, "ground_state": {"method": "r²SCAN+rVV10", "program": "dft", "energy_above_hull_meV_per_atom": 75, "magnetic_order": "none"}, "notes_on_the_results": {"notes": ["The plasma frequency is 3.03 eV along b, 1.06 along a and 0.95 along c, with a root mean square of 1.93. On their own k-mesh, these sums have 0.061 states per eV and atom at the Fermi level.", "The resistivity times λ is 51.5 × 10⁻¹⁶ Ω m² along b, 230 along a and 333 along c, with a harmonic mean of 112.", "The remaining notes are on the crystal's structure and ground state.", "Spin–orbit coupling takes the ground state's density of states at the Fermi level from 0.06 to 0.09 per eV per atom."]}, "run_times": {"this_property": ["r²SCAN+rVV10 single point with band energies (4 atoms, 420 k-points, bands at 128 k-points): 25 s on 4 vCPUs (Intel Xeon).", "r²SCAN+rVV10 single point with band energies, 15 runs (4 atoms, 420 k-points): from 5 s (bands at 320 k-points) to 77 s (bands at 3,309 k-points) on 16 vCPUs, summing to 7.3 min.", "BoltzTraP2, band interpolation and Boltzmann transport, 4 runs (4 atoms): from 4 s (3 bands, 128 irreducible k-points) to 24 s (4 bands, 2,156 irreducible k-points) on 4 vCPUs (AMD EPYC), summing to 44 s.", "BoltzTraP2, band interpolation and Boltzmann transport, 2 runs (4 atoms): 1.9 min (3 bands, 5,904 irreducible k-points) and 21 min (4 bands, 16,544 irreducible k-points) on 32 vCPUs.", "Together these used 14 vCPU-hours."]}}